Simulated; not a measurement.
{"formula": "YScS3", "space_group": "Pnma", "property": "band gap", "method": {"name": "HSE06, without phonons or spin–orbit coupling, but for the values that name the coupling", "program": "dft", "known_error": "In our tests on 150 semiconductors to which it gave 1 to 4 eV, HSE06 missed the measured gap by 0.3 eV on average, and was up to about 1 eV too narrow in ionic ones."}, "caution": "The crystal's structure or ground state is in some doubt; see the notes after the results.", "structure": {"cell": {"a": 7.918, "b": 3.726, "c": 13.944}, "sites": [["Y", "4c", 0.1337, 0.25, 0.2024], ["Sc", "4c", 0.3067, 0.25, 0.9616], ["S", "4c", 0.0102, 0.25, 0.3909], ["S", "4c", 0.157, 0.25, 0.795], ["S", "4c", 0.3437, 0.25, 0.5552]], "relaxed_in": "r²SCAN", "starting_structure": "a calculated one from the Alexandria database"}, "values": {"band_gap_eV": 1.12, "gap_type": "direct", "valence_top_at": "Γ", "conduction_bottom_at": "Γ", "least_direct_gap_eV": 1.12, "band_gap_with_spin_orbit_eV": 1.12}, "ground_state": {"method": "r²SCAN", "program": "dft", "energy_above_hull_meV_per_atom": 59, "band_gap_eV": 0.62, "magnetic_order": "none"}, "notes_on_the_results": {"notes": ["Spin–orbit coupling doesn't change the gap in r²SCAN on this structure, and so is taken not to change HSE06's.", "The remaining notes are on the crystal's structure and ground state.", "Another structure of this formula, one from our own calculations in space group Cmcm, lies 50 meV per atom below the crystal."]}, "run_times": {"this_property": ["HSE06 single point with band energies (20 atoms, 42 k-points, bands at 1 k-point): 26 s on 32 vCPUs (AMD EPYC).", "r²SCAN+SOC single point with band energies (20 atoms, 36 k-points, with a search for the band edges over many further k-points): 14 s on 16 vCPUs (AMD EPYC).", "Together these used 18 vCPU-minutes.", "Of these, the runs added for a study of the band edges with spin–orbit coupling (methods run: r²SCAN+SOC) used 3.7 vCPU-minutes.", "A calculation may also rest on runs that weren't added for it."]}}